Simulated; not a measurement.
{"formula": "BaSnF6", "space_group": "R-3", "property": "point defect", "of": {"defect": "Ba on Sn's site"}, "method": {"name": "r²SCAN supercell at one k-point, searched from several starting structures in PBEsol, corrected for its size, and set against HSE06's band edges", "program": "VASP 6.6.1, with our DFT code for the band edges and the permittivity, and pydefect 0.10.1 for the correction", "known_error": "This sort of defect wasn't checked systematically, but donors' levels deeper than 0.1 eV were 0.4 eV from measured ones on average, and anion vacancies' 0.6 eV; formation energies were 0.5 eV off for Schottky and Frenkel pairs, nearly all in halides, and a like calculation of neutral oxygen vacancies was 0.8 eV off."}, "notes": ["Charges from +4 to −2 were calculated, in a supercell of 64 atoms whose images lie 9.9 Å apart. There, at one mean-value k-point, away from Γ, VASP relaxed 27 defect structures with PBEsol, and then, with r²SCAN, the best at each charge that the defect held. A relaxation stops, often at its first step in the second functional, once it is predicted to gain under 4 meV more in the first or 8 meV in the second, and that gain is counted. One that runs out of steps may have up to 50 meV left. The size correction (after Kumagai and Oba) uses a static permittivity of 8.5 to 8.6 by axis.", "Each charge's spin was chosen at a k-point that splits degenerate levels, and in PBEsol unless another came close there, so a higher one may be the true one. Only the nearest neighbours are listed, so longer bonds may be left out.", "The remaining notes are on the crystal's structure and ground state.", "The gap of a halide in r²SCAN is typically 25 to 35% too narrow, by our tests."], "caution": "Some of these results are doubtful; see the notes after them.", "structure": {"cell": {"a": 7.407, "c": 7.383}, "sites": [["Ba", "3a", 0, 0, 0], ["Sn", "3b", 0, 0, 0.5], ["F", "18f", 0.0669, 0.2346, 0.6657]], "relaxed_in": "r²SCAN", "starting_structure": "a calculated one from the Materials Project"}, "values": {"stable_charges": null, "transition_levels": null, "formation_energy_with_fermi_level_at_valence_band_top_eV": null, "formation_energy_with_fermi_level_in_mid_gap_eV": null}, "ground_state": {"method": "r²SCAN", "program": "our DFT code", "energy_above_hull_meV_per_atom": 0, "magnetic_order": "none"}, "notes_on_the_results": {"notes": ["The band edges are HSE06's, by our DFT code, 7.8 eV apart. Aligned by the mean electrostatic potential, HSE06's valence-band top lies 1.13 eV below r²SCAN's, and its conduction-band bottom 0.34 eV above r²SCAN's, whose gap is 6.38 eV with the supercell's settings. These values leave out spin–orbit coupling, which hardly changes the ground state's gap. Unless it is said below, a deep level stays put while those edges move, so its depth changes by that edge's shift.", "The defect's levels aren't settled, since at a charge of 0 a run didn't finish or didn't settle, and at a charge of +2 the whole cell rearranged. Started from the same rearrangement, the perfect supercell gains nothing that matters in PBEsol, so the rearrangement is the defect's own, and reaches too far for this cell.", "The study goes on without counting those runs of the defect, so none of the numbers below is settled. As the Fermi level rises through the gap, the defect's charge goes from 0 to −1, then −2. (0/−1) isn't settled: it comes out 1.45 eV above the valence-band top and 6.40 eV below the conduction-band bottom, but would move towards the trapped hole's level by as much as that one is too deep. The crossing (0/−2) doesn't depend on that, and lies 2.76 eV above the valence-band top. (−1/−2) lies 4.07 eV above the valence-band top and 3.78 eV below the conduction-band bottom: its hole traps itself on a pair of F that were 3.18 Å apart. That comes from the closed shell's own orbital, counted from the band edge, which avoids the self-interaction that spreads such a carrier. This level moves with that edge, so HSE06's shift is no part of its depth.", "At a charge of −2, it has 6 F at 2.52 Å, where Sn had 6 F at 1.97 Å. At a charge of 0, with two unpaired electrons and 89% of the atoms' spin on six F and one Ba, it has 6 F at 2.42 Å, where Sn had 6 F at 1.97 Å. At a charge of −1 the defect has the trapped hole. It is shared by two F, which close from 3.18 to 2.02 Å and hold 50% and 48% of its orbital.", "Formation energy, not settled: 2.58 eV with the Fermi level in mid-gap (5.06 eV at the valence-band top and −5.12 eV at the conduction-band bottom), under the conditions of growth that favour the defect most, with chemical potentials, counted from the elements at 0 K, of −10.37 eV for Ba and −10.05 eV for Sn, in equilibrium with F₂ gas at 1000 K and 1 bar and solid BaF₂ from the Materials Project. Under the conditions that favour it least, it costs 5.80 eV more. Where the energy is below zero, the defect would form until it had moved the Fermi level.", "At a charge of −1 the defect can capture an electron from the conduction-band bottom, which frees 3.78 eV. Its luminescence isn't settled, since its levels aren't, so these numbers are only for information. The atoms then move, by 9.2 amu^½ Å in mass-weighted distance, and give 2.85 eV to phonons, so the emission peaks at 0.93 eV. Of that relaxation, 0.63 eV is the correction for the cell's size, mostly for the ions' polarisation beyond it. The motion and its forces are only those within the cell. By the forces that set off that motion, the phonons' mean energy is 42 meV, and so the Huang–Rhys factor is 68. That makes the band 0.82 eV wide at half its height in the cold, and 1.00 eV at 300 K. The two states' parabolas cross 0.08 eV up, which is the classical barrier to capture without light. Any error in HSE06's gap passes into these energies.", "At a charge of +2 and 0 at least one starting structure didn't settle, or rearranged the whole cell, and is left out. At a charge of +1, r²SCAN's own state would be stable. It is left out, since this method can't put a further hole's energy on the same footing as the trapped first one's, so the defect may well turn positive.", "These further numbers aren't settled. A state at a charge of +3 isn't counted, since this method can't put a further, loosely held hole on the same footing as the trapped first one. A state at a charge of +2 isn't counted, since the whole cell rearranged. If they are counted, then by r²SCAN's own states, at +4, +3, +2, +1, 0, −1 and −2, without the trapped one, (+3/+2) lies 0.90 eV above the valence-band top, and (+2/0) lies 1.78 eV above the valence-band top."]}, "run_times": {"this_property": ["Our DFT code, r²SCAN single point (8 atoms, 81 k-points): 6 s on 4 vCPUs (AMD EPYC).", "Our DFT code, HSE06 single point (8 atoms, 54 k-points): 15 s on 16 vCPUs (AMD EPYC).", "Our DFT code, r²SCAN single point with band energies (8 atoms, 160 k-points, bands at 4 k-points): 7 s on 4 vCPUs (AMD EPYC).", "Our DFT code, r²SCAN DFPT Γ-point phonons, permittivity and Born charges with their ground state (8 atoms, 81 k-points, further k-points of its own for the field's response): 13 s on 16 vCPUs (AMD EPYC).", "pydefect, finite-size charge corrections, 40 runs: 2 to 4 s each on 4 vCPUs, summing to 88 s.", "Its runs, timed or not, include those on the perfect crystal, and any on an element, but not those behind its hull of competing phases."]}}